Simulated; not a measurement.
{"formula": "BaCaSnBr6", "space_group": "P4_2nm", "property": "orbital make-up of the electronic states", "method": {"name": "r²SCAN+rVV10, with Löwdin's projections of the states", "program": "our DFT code", "known_error": "In our tests on 61 crystals, our DFT code and VASP agreed within 0.05 eV on a centre and 1 point on a share nine times in ten, but another choice of orbitals often changes a share by 10 to 60% of itself, and typically moves a centre by 0.1 eV, or by 0.3 for an early metal's d and 0.7 for a metal's p."}, "notes": ["Our DFT code projects the states on free atoms' orbitals, made orthogonal by Löwdin's method, and our own script averages over energy, so counts and shares are approximate.", "A shell's centre is the mean energy of the middle 80% of its filled states, over all its element's atoms, and its marks are the means around their 10% and 90% points. Its count includes its share of the bonds, so a formally empty shell has one too.", "Energies are from the valence-band top, and states are counted down to −17 eV. A shell may have gaps between its marks, so its centre is a mean and needn't be a level. Weight in a distant band can pull a mark far out, and the centre too.", "The shares of the highest filled and the lowest empty state are means over any states that are degenerate with them. Those within 0.3 eV can differ, since a flatter band nearby can outweigh that state.", "The rest of the states lies in shells that aren't named, such as most elements' outer s, or in no orbital, as between the atoms. Most metals' empty p shells aren't projected on, so their neighbours' counts and shares take in part of that weight.", "The empty d shells of Ba and Ca are projected on for the shares, and not for the counts.", "The d shells of Ba and Ca are wide enough to take in part of the neighbours' states, so their weight in the filled states can be too high.", "These states are calculated without spin–orbit coupling, which would split Ba 5p, Br 4p and Sn 5p.", "The remaining notes are on the crystal's structure and ground state.", "The gap of a halide in r²SCAN+rVV10 is typically 25 to 35% too narrow, by our tests.", "With spin–orbit coupling a gap in r²SCAN+rVV10 is usually too narrow, so it needn't be nearer the real one than the gap without."], "values": {"filled_shells": {"Ba 5p": {"electrons_per_atom": 6.0, "centre_eV": -11.84, "lower_mark_eV": -12.5, "upper_mark_eV": -11.8}, "Sn 5s": {"electrons_per_atom": 2.0, "centre_eV": -4.65, "lower_mark_eV": -6.8, "upper_mark_eV": -0.1}, "Sn 5p": {"electrons_per_atom": 1.4, "centre_eV": null, "lower_mark_eV": null, "upper_mark_eV": -2.4}, "Br 4p": {"electrons_per_atom": 5.6, "centre_eV": -1.88, "lower_mark_eV": -3.0, "upper_mark_eV": -1.0}}, "shares_within_0.3_eV_of_the_valence_band_top_percent": {"Br 4p": 65, "Sn 5s": 28, "Ca 3d": 2, "Ba 5d": 2, "the rest": 3}, "shares_within_0.3_eV_of_the_conduction_band_bottom_percent": {"Sn 5p": 62, "Br 4p": 10, "Ca 3d": 8, "Ba 5d": 6, "the rest": 13}, "shares_of_the_highest_filled_state_percent": {"Br 4p": 67, "Sn 5s": 28, "Ca 3d": 2, "Ba 5d": 2, "the rest": 2}, "shares_of_the_lowest_empty_state_percent": {"Sn 5p": 60, "Ca 3d": 11, "Ba 5d": 11, "Br 4p": 7, "the rest": 12}}, "structure": {"cell": {"a": 7.038, "c": 13.724}, "sites": [["Ba", "2a", 0, 0, 0], ["Ca", "2a", 0, 0, 0.3332], ["Sn", "2a", 0, 0, 0.6676], ["Br", "4c", 0.1831, 0.1831, 0.4962], ["Br", "4c", 0.2019, 0.2019, 0.1814], ["Br", "4c", 0.2087, 0.2087, 0.8231]], "relaxed_in": "r²SCAN+rVV10", "starting_structure": "a calculated one from the Alexandria database"}, "ground_state": {"method": "r²SCAN+rVV10", "program": "our DFT code", "energy_above_hull_meV_per_atom": 83, "magnetic_order": "none"}, "notes_on_the_results": {"notes": ["Part of Sn 5p lies far down, among the s bands, which pull its lower mark down to −14.1 eV, and can pull its centre too, which comes out at −4.14 eV, so neither is given as a value.", "The highest energy at which Ba 5p holds most of the states is −11.79 eV, and the next band begins 5.60 eV above that."]}, "run_times": {"this_property": ["Our DFT code, r²SCAN+rVV10 single point with density of states, 2 runs (18 atoms, 48 k-points, 256-point k-mesh for the density of states): 32 s to 2.0 min each on 16 vCPUs.", "Of these, the runs added for the analysis of the shells (methods run: r²SCAN+rVV10) used 8.5 vCPU-minutes.", "Of these, the runs added for the analysis of the band edges (methods run: r²SCAN+rVV10) used 33 vCPU-minutes.", "A calculation may also rest on runs that weren't added for it."]}}